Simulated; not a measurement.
{"formula": "La2CuAl3", "space_group": "P6_3/mmc", "property": "Bader charges", "method": {"name": "r²SCAN, with Bader's analysis of the density", "program": "our DFT code", "known_error": "In our tests on over 100 crystals, our DFT code's and VASP's mean charges of an element differed by 0.01 e in the median, and by about 0.3 e at most, in perchlorates, where our DFT code's match a calculation with all the electrons."}, "notes": ["A Bader charge is not an oxidation state: in a salt it's usually smaller, and in an alloy it also counts how the atoms share the space.", "Our own script averages the atoms' charges, and gives any maximum of the density on a bond between two like atoms of a non-metal or metalloid to those atoms.", "Electrons between the atoms, as in an electride, count as an atom's unless the density has a maximum there."], "values": {"mean_charges_e": {"La": 1.02, "Cu": -1.03, "Al": -0.34}, "mean_basin_volumes_Å3": {"La": 23.3, "Cu": 20.7, "Al": 20.2}}, "structure": {"cell": {"a": 5.801, "c": 8.777}, "sites": [["La", "4f", "1/3", "2/3", 0.0761], ["Cu", "2a", 0, 0, 0], ["Al", "6h", 0.8375, 0.675, 0.25]], "relaxed_in": "r²SCAN", "starting_structure": "a calculated one from the Alexandria database"}, "ground_state": {"method": "r²SCAN", "program": "our DFT code", "energy_above_hull_meV_per_atom": 37, "magnetic_order": "none"}, "run_times": {"this_property": ["Our DFT code, r²SCAN single point with Bader charges (12 atoms, 486 k-points): 32 s on 4 vCPUs (AMD EPYC)."]}}